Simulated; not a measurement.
{"formula": "FrEu2Cr2F11", "space_group": "I4/mmm", "property": "magnetic ground state among collinear orders", "method": {"name": "r²SCAN+U (U = 1 eV on Cr)", "program": "dft", "known_error": "On oxides and halides with a U in our tests, it told rightly whether a magnet has a net moment or is an antiferromagnet in 158 of 184, missed measured ordered moments by 0.3 μB on average, and gave an order to 10 of 11 that really have none."}, "notes": ["The moments are spins alone, and a site's is that within a sphere whose radius is about 0.4 of its atom's shortest bond.", "A label such as F1 counts that element's sites, in the structure's order.", "The values with spin–orbit coupling rest on a further run, with no atom moved and the spins started along c. All the others leave it out.", "The polarisation is averaged over about 0.1 eV.", "Nearly all the compounds of Fr from which the hull is built are copies of like elements' compounds, so a missing competing phase is likelier than usual.", "r²SCAN can make the volume of a compound of divalent Eu 5% too small.", "Going by its formulas, the lowest mixture of competing phases holds more trivalent Eu than the crystal does. r²SCAN binds that ion too weakly, and so puts the crystal too low against that mixture, by up to about 30 meV per atom."], "caution": "Some of these results are doubtful; see the notes after them.", "structure": {"cell": {"a": 5.801, "c": 15.194}, "sites": [["Fr", "2a", 0, 0, 0], ["Eu", "4d", 0, 0.5, 0.25], ["Cr", "4e", 0, 0, 0.3708], ["F", "2b", 0, 0, 0.5], ["F", "4e", 0, 0, 0.2455], ["F", "16m", 0.2317, 0.2317, 0.3579]], "relaxed_in": "r²SCAN+U (U = 1 eV on Cr)", "starting_structure": "a guess, made by putting other elements into another crystal's structure, with its cell estimated from like compounds, by learned potentials and a fit to DFT's volumes"}, "values": {"magnetic_order": "ferrimagnetic", "kind_of_order_is_decided_in_this_method": false, "net_moment_μB_per_formula_unit": 7.66, "magnetisation_T": 0.35, "site_moments_μB": {"Eu": 6.77, "Cr": -2.45, "F1": -0.04}, "whole_band_gap_of_the_insulating_spin_eV": 1.38, "with_spin_orbit": {"sizes_of_spin_moments_μB": {"Eu": 6.73, "Cr": 2.47}, "net_spin_moment_μB_per_formula_unit": 7.55}, "without_it_on_the_same_k_points": {"sizes_of_spin_moments_μB": {"Eu": 6.77, "Cr": 2.45}, "net_spin_moment_μB_per_formula_unit": 7.66}, "list_of_orders": [{"order": "the ground state's order (spins opposed in none of the Cr–Cr pairs at 3.93 Å, none at 5.50 Å, none of the Eu–Eu pairs at 4.10 Å and all of the Cr–Eu pairs at 3.43 Å)", "energy_meV_per_magnetic_atom": -2.0}, {"order": "spins opposed in none of the Cr–Cr pairs at 3.93 Å, none at 5.50 Å, all of the Eu–Eu pairs at 4.10 Å and half of the Cr–Eu pairs at 3.43 Å", "energy_meV_per_magnetic_atom": -0.8}, {"order": "parallel spins", "energy_meV_per_magnetic_atom": 0}, {"order": "spins opposed in all of the Cr–Cr pairs at 3.93 Å, none at 5.50 Å, none of the Eu–Eu pairs at 4.10 Å and all of the Cr–Eu pairs at 3.43 Å", "energy_meV_per_magnetic_atom": 2.5}]}, "ground_state": {"method": "r²SCAN+U", "program": "dft", "energy_above_hull_meV_per_atom": 63}, "notes_on_the_results": {"notes": ["By their coarse meshes of k-points, the list's energies can be several meV off.", "The lowest calculated mixture of competing phases rests on the fitted energy of Cr, with which that metal's compounds are usually off by 0.1 eV for each of its atoms, and seldom by over 0.3. Alloys and other metal-rich compounds of Cr are left out in r²SCAN+U, and one of them might lower the mixture.", "The magnetic order is undecided, since the lowest states are too close to rank with confidence. One of them has opposed spins and no net moment, and the values are for another. Spins are opposed in all of the Cr–Eu pairs at 3.43 Å and in none of the Cr–Cr pairs at 3.93 Å. The pairs of Cr spins that F bridges at over 140° are Cr–F–Cr at 3.93 Å (180°).", "This is the lowest state found from 18 collinear starts. The list's distances and energies, per Eu or Cr atom, are from rougher runs with fewer k-points, on the structure relaxed from parallel spins. With the full k-points, and relaxed only where that promised a gain, this state lies 2.0 meV per Eu or Cr atom below parallel spins. Relaxing this order promised next to no gain, so its structure is the one to which the parallel start relaxed. The list leaves out further states, from 0.0 up.", "The electrons with a U may settle in several states, and this is the lowest that a search found in this cell.", "The ground state's Fermi level lies about 0.2 eV below a gap of about 0.4 eV, with 1 hole between them for every 16 atoms. It only just counts as a half-metal, with its gap in the majority spin. The polarisation's average reaches an edge of that gap, so the polarisation isn't a half-metal's 100% in the other spin, and the crystal may only be near one. r²SCAN puts europium's filled 4f states too high, which often closes a gap, and then makes its magnetic order and spin polarisation unreliable. In that functional the crystal's electrons nearly fill whole bands, so the real one may well be a semiconductor.", "Spin–orbit coupling takes the ground state's density of states at the Fermi level from 0.72 to 1.11 per eV per atom. So large a change may come from a sharp peak, and is then unreliable."]}}